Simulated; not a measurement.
{"formula": "SrFe2(PO4)2·2H2O", "space_group": "C2/m", "property": "band gap", "method": {"name": "HSE06, without phonons or spin–orbit coupling", "program": "dft", "known_error": "In our tests on 44 magnetic insulators of 3d metals, HSE06 missed the measured gap, mostly an edge of absorption, by 0.7 eV on average, and was usually too wide."}, "notes": ["Whether the gap is direct is judged in the zone of the magnetic cell, which is twice as large as the crystal's primitive cell and folds its bands.", "Excitations within a partly filled d shell can absorb light far below this gap.", "The remaining notes are on the crystal's structure and ground state.", "r²SCAN+U can choose the wrong magnetic order, or give one to a crystal that really has none."], "structure": {"cell": {"a": 8.97, "b": 6.174, "c": 7.582, "beta": 115.25}, "sites": [["Sr", "2a", 0, 0, 0], ["Fe", "4f", 0.25, 0.25, 0.5], ["H", "4i", 0.0679, 0, 0.6377], ["H", "4i", 0.2469, 0, 0.7931], ["P", "4i", 0.4122, 0, 0.218], ["O", "4i", 0.1778, 0, 0.6444], ["O", "4i", 0.2915, 0, 1.0033], ["O", "4i", 0.3037, 0, 0.3336], ["O", "8j", 0.0222, 0.2944, 0.2677]], "relaxed_in": "r²SCAN+U (U = 2.5 eV on Fe)", "starting_structure": "a calculated one from the Open Quantum Materials Database"}, "values": {"band_gap_eV": 4.13, "gap_type": "direct", "least_direct_gap_eV": 4.13, "sizes_of_the_largest_moments_within_atomic_spheres_μB": {"Fe": 3.47}}, "ground_state": {"method": "r²SCAN+U", "program": "dft", "energy_above_hull_meV_per_atom": 19, "band_gap_eV": 3.46, "magnetic_order": "antiferromagnetic"}, "run_times": {"this_property": ["HSE06 single point with band energies (38 atoms, 18 k-points, bands at 4 k-points, spin-polarised): 80 s on 16 vCPUs (Intel Xeon)."]}}